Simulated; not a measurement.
{"material": "amorphous Zr₇₂Al₂₈ oxide", "family": "amorphous high-κ oxides", "design": {"base": "Zr", "second": "Al", "second_percent": 28, "third": null, "third_percent": 0, "fourth": null, "fourth_percent": 0, "nitrogen": 0}, "nominal_atomic_percent": {"Al": 9.79, "O": 65.03, "Zr": 25.17}, "method": "One cell of this glass, which learned potentials quenched from the melt and DFT then relaxed. One cell's values scatter about the glass's. Springs kept the hot anions from pairing. So fast a quench leaves more disorder than a real glass has, and the composition may really crystallise or unmix. VASP then calculated the cells in r²SCAN+rVV10 at one k-point, without spin. A cell counts as relaxed if no force is over 0.15 eV/Å. A learned potential proposes how the ions follow a strain or a field, and directions in which it slides are pinned. That can leave one cell's modulus a fifth too high. The moduli are Voigt's averages, an upper bound. Neighbours are counted within 1.32 times the cation's usual distance to its three nearest anions, and their means are over the cations. The mean bond length averages each kind of bond's median. The formation energy is from the elements' crystals and molecules, whose runs had their own cutoff and k-meshes, with no correction. The electrons' responses are plain r²SCAN's. The spectrum is of independent electrons on a finer mesh, with the empty bands raised by HSE06's shift. Tauc's line is fitted where α is 30,000 to 200,000 per cm, and no gap is given where it ends well below the cells' lowest transitions. The index is at 633 nm, from ε∞ in a finite field, with that spectrum's dispersion.", "check_against_measurements": {"summary": "Against measurements on dense films and bulk glasses of oxides and oxynitrides, this method's mean error, and its root-mean-square error in a change, were: density 1% low and 5% (45 cases); Young's modulus 18% low and 21% (29 cases); index 1% high and 3% (34 cases); dielectric constant κ 3% low and 37% (76 cases); Tauc gap 13% low and 23% (31 cases, and 1 with no value). Over amorphous materials of all sorts, they were 1% high and 2% for 50 bond lengths, and 1% high and 13% for 53 coordination numbers. No formation energy or thermal conductivity was compared.", "properties": {"density": {"bar": "met", "least_change_taken_as_resolved": "12%"}, "Young's modulus": {"bar": "missed, with an error in a change of 21% (23% among films), against a bar of 11% and 64% for predicting no change", "least_change_taken_as_resolved": "26%"}, "refractive index": {"bar": "missed, with an error in a change of 4.1% among films, against a bar of 3.5% and 19% for predicting no change", "least_change_taken_as_resolved": "7%"}, "dielectric constant κ": {"bar": "missed, with an error in a change of 37% (45% among films), against a bar of 15% and 90% for predicting no change", "least_change_taken_as_resolved": "57%"}, "Tauc gap": {"bar": "missed, with an error in a change of 23%, against a bar of 9% and 39% for predicting no change", "least_change_taken_as_resolved": "26%"}, "mean bond length": {"bar": "missed, with an error in a change of 2.7% among films, against a bar of 2% and 22% for predicting no change", "least_change_taken_as_resolved": "4%"}, "mean coordination number": {"bar": "missed, with an error in a change of 13% (15% among films), against a bar of 10% and 69% for predicting no change", "least_change_taken_as_resolved": "17%"}}}, "known_limit": "In the comparison with measurements, five of nine films with much La or Zr had a calculated κ of 1.6 to 1.8 times the measured one, though two of LaLuO₃ had a third too little. So a rise in κ that comes from adding either may not be real.", "atoms_in_the_cell": {"Al": 10, "O": 67, "Zr": 26}, "density_g_per_cm3": 4.96, "youngs_modulus_gpa": 145.994, "mean_coordination": 5.861, "mean_bond_length_angstrom": 2.065, "formation_energy_ev_per_atom": -3.534, "static_dielectric_constant": 18.665, "refractive_index": 2.077, "tauc_gap_ev": 4.991, "bulk_modulus_gpa": 129.685, "shear_modulus_gpa": 55.622, "electronic_dielectric_constant": 4.179, "hse06_gap_between_levels_at_gamma_ev": 4.96, "failures": [], "structure_from_the_learned_potential": {"cubic_cell_side_angstrom": 10.752, "positions_angstrom": {"Al": [[1.752, 7.029, 2.11], [7.01, 4.051, 10.152], [9.616, 2.958, 6.434], [0.547, 5.273, 5.554], [7.501, 9.843, 5.72], [1.946, 3.501, 8.944], [2.264, 9.148, 8.604], [5.844, 6.8, 10.431], [2.882, 0.962, 7.192], [2.477, 2.943, 4.521]], "O": [[9.075, 4.538, 2.379], [9.016, 6.661, 7.527], [8.355, 3.099, 7.641], [8.846, 3.256, 4.829], [2.66, 3.665, 10.556], [6.076, 2.834, 9.198], [7.374, 1.079, 3.43], [10.058, 6.784, 9.863], [9.496, 1.598, 1.972], [6.076, 5.157, 0.437], [2.906, 5.758, 1.992], [4.881, 5.964, 6.935], [10.716, 9.481, 2.809], [1.665, 10.398, 7.43], [4.241, 2.829, 1.537], [7.294, 9.346, 2.431], [10.509, 4.414, 6.851], [6.518, 4.456, 5.681], [3.506, 8.235, 7.4], [4.332, 10.721, 6.859], [3.742, 4.096, 4.591], [2.18, 8.435, 1.122], [4.291, 9.503, 2.981], [2.452, 0.206, 1.259], [9.823, 10.028, 7.578], [10.276, 1.006, 4.243], [2.02, 6.034, 6.187], [0.505, 1.104, 0.094], [8.385, 6.992, 2.845], [2.77, 1.634, 5.617], [7.622, 7.427, 0.107], [1.41, 7.254, 3.833], [10.657, 1.567, 6.783], [0.378, 3.416, 1.327], [0.687, 9.576, 9.62], [5.717, 2.192, 6.753], [5.857, 6.081, 3.109], [4.125, 7.527, 4.627], [7.407, 2.659, 0.594], [0.95, 3.867, 4.616], [2.141, 9.931, 4.899], [1.803, 2.181, 3.076], [6.922, 6.964, 5.156], [1.33, 5.186, 8.823], [0.093, 3.073, 9.262], [8.994, 1.212, 9.432], [3.437, 4.073, 7.983], [5.367, 8.104, 0.906], [4.062, 6.155, 9.952], [6.64, 3.572, 3.273], [5.966, 9.68, 4.858], [7.048, 8.85, 7.089], [5.669, 0.152, 0.98], [0.212, 8.324, 5.913], [1.408, 7.627, 8.283], [5.908, 7.645, 8.876], [3.672, 9.646, 9.585], [8.947, 9.458, 4.749], [0.002, 6.942, 1.816], [9.834, 5.921, 4.758], [8.801, 4.513, 10.36], [7.694, 0.761, 6.259], [9.148, 9.969, 0.77], [6.812, 5.185, 8.634], [4.999, 1.567, 3.963], [6.592, 10.46, 9.266], [2.203, 1.775, 8.578]], "Zr": [[6.064, 2.0, 1.999], [10.265, 8.163, 8.165], [5.253, 9.392, 8.148], [5.428, 3.974, 7.579], [7.842, 5.213, 3.899], [9.108, 6.23, 0.975], [2.074, 2.217, 1.135], [0.159, 10.505, 5.677], [4.845, 5.625, 4.818], [6.975, 6.778, 7.215], [3.991, 9.66, 0.966], [2.34, 7.992, 5.518], [0.67, 9.875, 0.921], [9.538, 2.548, 0.213], [0.181, 0.813, 8.725], [4.025, 4.777, 0.799], [4.15, 10.72, 4.678], [3.014, 6.17, 8.13], [5.903, 8.162, 3.367], [10.098, 7.711, 3.868], [10.037, 5.036, 8.733], [7.321, 1.454, 8.215], [8.921, 10.644, 2.899], [6.77, 2.354, 4.984], [10.397, 2.951, 3.248], [7.243, 9.448, 0.388]]}}, "structure_relaxed_by_dft": {"cubic_cell_side_angstrom": 10.753, "positions_angstrom": {"Al": [[1.741, 7.03, 2.109], [7.01, 4.053, 10.149], [9.611, 2.952, 6.441], [0.544, 5.27, 5.555], [7.507, 9.849, 5.732], [1.948, 3.504, 8.947], [2.267, 9.153, 8.606], [5.849, 6.804, 10.433], [2.889, 0.966, 7.199], [2.481, 2.935, 4.518]], "O": [[9.08, 4.537, 2.381], [9.018, 6.648, 7.523], [8.356, 3.108, 7.652], [8.85, 3.253, 4.837], [2.659, 3.673, 10.56], [6.076, 2.832, 9.193], [7.371, 1.08, 3.433], [10.058, 6.769, 9.855], [9.484, 1.601, 1.982], [6.078, 5.158, 0.435], [2.893, 5.756, 2.01], [4.889, 5.969, 6.929], [10.707, 9.484, 2.808], [1.675, 10.401, 7.431], [4.243, 2.837, 1.54], [7.305, 9.351, 2.432], [10.512, 4.404, 6.847], [6.526, 4.465, 5.675], [3.5, 8.234, 7.389], [4.334, 10.726, 6.863], [3.753, 4.079, 4.606], [2.184, 8.435, 1.132], [4.306, 9.508, 2.982], [2.459, 0.204, 1.238], [9.82, 10.032, 7.583], [10.273, 1.009, 4.255], [2.005, 6.045, 6.189], [0.492, 1.102, 0.11], [8.378, 7.0, 2.839], [2.759, 1.624, 5.618], [7.627, 7.431, 0.098], [1.396, 7.264, 3.828], [10.66, 1.57, 6.787], [0.378, 3.412, 1.332], [0.696, 9.587, 9.614], [5.707, 2.194, 6.745], [5.853, 6.07, 3.109], [4.124, 7.532, 4.617], [7.405, 2.661, 0.589], [0.96, 3.866, 4.617], [2.147, 9.926, 4.895], [1.814, 2.167, 3.077], [6.92, 6.979, 5.147], [1.326, 5.186, 8.819], [0.097, 3.067, 9.265], [8.989, 1.211, 9.43], [3.435, 4.072, 7.983], [5.38, 8.106, 0.907], [4.057, 6.162, 9.962], [6.645, 3.568, 3.27], [5.977, 9.686, 4.861], [7.051, 8.844, 7.087], [5.674, 0.152, 0.98], [0.219, 8.331, 5.933], [1.422, 7.621, 8.327], [5.913, 7.639, 8.874], [3.683, 9.635, 9.583], [8.949, 9.463, 4.756], [10.748, 6.955, 1.807], [9.841, 5.926, 4.757], [8.797, 4.506, 10.36], [7.695, 0.766, 6.268], [9.147, 9.977, 0.765], [6.81, 5.182, 8.638], [4.995, 1.568, 3.958], [6.588, 10.453, 9.26], [2.204, 1.772, 8.588]], "Zr": [[6.056, 2.003, 1.995], [10.274, 8.158, 8.128], [5.245, 9.384, 8.141], [5.428, 3.976, 7.572], [7.845, 5.208, 3.897], [9.103, 6.234, 0.959], [2.078, 2.218, 1.131], [0.172, 10.515, 5.684], [4.84, 5.626, 4.813], [6.978, 6.775, 7.209], [3.987, 9.656, 0.974], [2.347, 7.986, 5.504], [0.662, 9.872, 0.915], [9.535, 2.542, 0.216], [0.185, 0.82, 8.735], [4.025, 4.789, 0.806], [4.151, 10.721, 4.679], [3.008, 6.175, 8.138], [5.921, 8.159, 3.374], [10.079, 7.717, 3.862], [10.03, 5.024, 8.729], [7.319, 1.448, 8.228], [8.917, 10.649, 2.903], [6.767, 2.357, 4.98], [10.397, 2.946, 3.253], [7.241, 9.459, 0.388]]}}, "run_times": ["melt and quench on the learned potential PET-MAD-S 1.6 (with VASP's single points, to correct its pressure), 6 runs (100 to 103 atoms): 6,011 to 6,488 s each on 4 vCPUs (AMD EPYC).", "r²SCAN+rVV10 relaxation in VASP, 6 runs (100 to 103 atoms): 205 to 713 s each on 16 vCPUs (AMD EPYC, Intel Xeon).", "r²SCAN response to a field in VASP, 4 runs (100 to 103 atoms): 906 to 3,509 s each on 16 vCPUs (AMD EPYC, Intel Xeon).", "r²SCAN+rVV10 force constants in VASP, 4 runs (100 to 103 atoms): 603 to 879 s each on 16 vCPUs (AMD EPYC, Intel Xeon).", "r²SCAN+rVV10 elastic constants in VASP, 6 runs (100 to 103 atoms): 735 to 1,080 s each on 16 vCPUs (AMD EPYC, Intel Xeon).", "HSE06 levels in VASP, 4 runs (100 to 103 atoms): 211 to 281 s each on 16 vCPUs (AMD EPYC, Intel Xeon).", "r²SCAN optical spectrum in VASP, 4 runs (100 to 103 atoms): 717 to 1,150 s each on 16 vCPUs (AMD EPYC)."]}